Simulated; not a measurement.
{"series": "Core levels after adsorption of the methylchlorosilanes on bare Si(100), with buckled dimers (p(2×2))", "what_changes": "the number of Cl", "about": "These values are gathered from the members' own records, and the series may have further members that aren't given here. A pair of members is compared in the methods that have both. The methods disagree on it if two put it in opposite orders, each by more than any stated margin, and it's otherwise too close to tell if one is within that margin. Signs are counted likewise. A percentage is null where the mean size is within the margin. Agreement between methods doesn't show that they're right.", "quantities": [{"quantity": "Si 2p3/2 binding energy from the clean face's vacuum level, in eV", "methods_and_checks": ["Plane-wave PAW DFT in VASP 6.6.1, as the difference of total energies with and without a core hole, corrected on a surface for the hole's periodic images. Each functional takes the same structure, which r²SCAN+rVV10 in our DFT code relaxed, mostly from a learned potential's proposal. Each element's binding energies are tied to one measured line, so the functionals' agreement on their size shows little, and it's their changes between members that test them. The runs have a frozen core, and on our test molecules r²SCAN's 2p shifts of Al, Si, P and S were on average 6 to 7% larger than all-electron PySCF's, by up to 0.6 eV, and some metals' were off by as large a share or more. A small shift whose initial- and final-state parts nearly cancel can be off by a larger one. A member with unlike atoms of an element gives the sort that its note names. Unless the quantity names an element, that atom can be of another element from one member to the next, as the one that binds comes first. Outside metals each face has its own zero, its vacuum level, so a change of binding energy between faces includes that of their potentials, and spectra wouldn't show it as it stands. Members can differ in their site and coverage, and their own records have the known errors."], "members": [{"member": "SiMe3Cl", "note": "2p3/2 of Si in SiMe3Cl, bonded to 3 C and Cl; its own record has a doubt; its sort is unchecked against measurements. Its energy was slow to settle, probably as electrons drifted into a level that the hole pulls down, so every functional's value may include some or all of that transfer.", "HSE06": 107.02, "PBEsol": 106.82}, {"member": "SiMe2Cl2", "note": "2p3/2 of Si in SiMe2Cl2, bonded to 2 C and 2 Cl; its own record has a doubt; its sort is unchecked against measurements. Its energy was slow to settle, probably as electrons drifted into a level that the hole pulls down, so every functional's value may include some or all of that transfer.", "HSE06": 107.79, "PBEsol": 107.52}]}, {"quantity": "shift of the named atom's line from the free molecule's, in eV", "methods_and_checks": ["Plane-wave PAW DFT in VASP 6.6.1, as the difference of total energies with and without a core hole, corrected on a surface for the hole's periodic images. Each functional takes the same structure, which r²SCAN+rVV10 in our DFT code relaxed, mostly from a learned potential's proposal. Each element's binding energies are tied to one measured line, so the functionals' agreement on their size shows little, and it's their changes between members that test them. The runs have a frozen core, and on our test molecules r²SCAN's 2p shifts of Al, Si, P and S were on average 6 to 7% larger than all-electron PySCF's, by up to 0.6 eV, and some metals' were off by as large a share or more. A small shift whose initial- and final-state parts nearly cancel can be off by a larger one. A member with unlike atoms of an element gives the sort that its note names. Unless the quantity names an element, that atom can be of another element from one member to the next, as the one that binds comes first. Outside metals each face has its own zero, its vacuum level, so a change of binding energy between faces includes that of their potentials, and spectra wouldn't show it as it stands. Members can differ in their site and coverage, and their own records have the known errors."], "members": [{"member": "SiMe3Cl", "note": "2p3/2 of Si in SiMe3Cl, bonded to 3 C and Cl; counted from free SiMe3Cl's Si bonded to 3 C and Cl; its own record has a doubt; its sort is unchecked against measurements. Its energy was slow to settle, probably as electrons drifted into a level that the hole pulls down, so every functional's value may include some or all of that transfer.", "HSE06": 0.07, "PBEsol": -0.07}, {"member": "SiMe2Cl2", "note": "2p3/2 of Si in SiMe2Cl2, bonded to 2 C and 2 Cl; counted from free SiMe2Cl2's Si bonded to 2 C and 2 Cl; its own record has a doubt; its sort is unchecked against measurements. Its energy was slow to settle, probably as electrons drifted into a level that the hole pulls down, so every functional's value may include some or all of that transfer.", "HSE06": -0.33, "PBEsol": -0.46}]}, {"quantity": "Cl 2p3/2 binding energy from the clean face's vacuum level, in eV", "methods_and_checks": ["Plane-wave PAW DFT in VASP 6.6.1, as the difference of total energies with and without a core hole, corrected on a surface for the hole's periodic images. Each functional takes the same structure, which r²SCAN+rVV10 in our DFT code relaxed, mostly from a learned potential's proposal. Each element's binding energies are tied to one measured line, so the functionals' agreement on their size shows little, and it's their changes between members that test them. The runs have a frozen core, and on our test molecules r²SCAN's 2p shifts of Al, Si, P and S were on average 6 to 7% larger than all-electron PySCF's, by up to 0.6 eV, and some metals' were off by as large a share or more. A small shift whose initial- and final-state parts nearly cancel can be off by a larger one. A member with unlike atoms of an element gives the sort that its note names. Unless the quantity names an element, that atom can be of another element from one member to the next, as the one that binds comes first. Outside metals each face has its own zero, its vacuum level, so a change of binding energy between faces includes that of their potentials, and spectra wouldn't show it as it stands. Members can differ in their site and coverage, and their own records have the known errors."], "members": [{"member": "SiMe3Cl", "note": "2p3/2 of Cl in SiMe3Cl, bonded to Si, and to Si of the surface; its sort is unchecked against measurements", "r²SCAN": 205.5, "HSE06": 205.47, "PBEsol": 205.37}, {"member": "SiMe2Cl2", "note": "2p3/2 of Cl in SiMe2Cl2, bonded to Si, and to Si of the surface; its sort is unchecked against measurements", "r²SCAN": 205.53, "HSE06": 205.5, "PBEsol": 205.39}], "agreement": {"margin": 0.1, "all methods": {"on_each_member's_sign": {"agree": 2, "disagree": 0}, "on_each_pair's_order": {"agree": 0, "disagree": 0, "too_close_to_tell": 1}}, "HSE06 against r²SCAN": {"on_each_member's_sign": {"agree": 2, "disagree": 0}, "on_each_pair's_order": {"agree": 0, "disagree": 0, "too_close_to_tell": 1}, "mean_difference": -0.03, "mean_absolute_difference_as_percent_of_the_mean_size": 0.0, "mean_absolute_difference_in_changes_between_members_as_percent_of_their_mean_size": null}, "PBEsol against r²SCAN": {"on_each_member's_sign": {"agree": 2, "disagree": 0}, "on_each_pair's_order": {"agree": 0, "disagree": 0, "too_close_to_tell": 1}, "mean_difference": -0.135, "mean_absolute_difference_as_percent_of_the_mean_size": 0.1, "mean_absolute_difference_in_changes_between_members_as_percent_of_their_mean_size": null}}}, {"quantity": "C 1s binding energy from the clean face's vacuum level, in eV", "methods_and_checks": ["Plane-wave PAW DFT in VASP 6.6.1, as the difference of total energies with and without a core hole, corrected on a surface for the hole's periodic images. Each functional takes the same structure, which r²SCAN+rVV10 in our DFT code relaxed, mostly from a learned potential's proposal. Each element's binding energies are tied to one measured line, so the functionals' agreement on their size shows little, and it's their changes between members that test them. The runs have a frozen core, and on our test molecules r²SCAN's 2p shifts of Al, Si, P and S were on average 6 to 7% larger than all-electron PySCF's, by up to 0.6 eV, and some metals' were off by as large a share or more. A small shift whose initial- and final-state parts nearly cancel can be off by a larger one. A member with unlike atoms of an element gives the sort that its note names. Unless the quantity names an element, that atom can be of another element from one member to the next, as the one that binds comes first. Outside metals each face has its own zero, its vacuum level, so a change of binding energy between faces includes that of their potentials, and spectra wouldn't show it as it stands. Members can differ in their site and coverage, and their own records have the known errors."], "members": [{"member": "SiMe3Cl", "note": "1s of C in SiMe3Cl, bonded to 3 H and Si; its sort is unchecked against measurements", "r²SCAN": 289.87, "HSE06": 289.87, "PBEsol": 289.83}, {"member": "SiMe2Cl2", "note": "1s of C in SiMe2Cl2, bonded to 3 H and Si; its sort is unchecked against measurements", "r²SCAN": 289.89, "HSE06": 289.89, "PBEsol": 289.85}], "agreement": {"margin": 0.1, "all methods": {"on_each_member's_sign": {"agree": 2, "disagree": 0}, "on_each_pair's_order": {"agree": 0, "disagree": 0, "too_close_to_tell": 1}}, "HSE06 against r²SCAN": {"on_each_member's_sign": {"agree": 2, "disagree": 0}, "on_each_pair's_order": {"agree": 0, "disagree": 0, "too_close_to_tell": 1}, "mean_difference": 0.0, "mean_absolute_difference_as_percent_of_the_mean_size": 0.0, "mean_absolute_difference_in_changes_between_members_as_percent_of_their_mean_size": null}, "PBEsol against r²SCAN": {"on_each_member's_sign": {"agree": 2, "disagree": 0}, "on_each_pair's_order": {"agree": 0, "disagree": 0, "too_close_to_tell": 1}, "mean_difference": -0.04, "mean_absolute_difference_as_percent_of_the_mean_size": 0.0, "mean_absolute_difference_in_changes_between_members_as_percent_of_their_mean_size": null}}}, {"quantity": "shift from the substrate's own line, of a surface atom that the species has changed, in eV", "methods_and_checks": ["Plane-wave PAW DFT in VASP 6.6.1, as the difference of total energies with and without a core hole, corrected on a surface for the hole's periodic images. Each functional takes the same structure, which r²SCAN+rVV10 in our DFT code relaxed, mostly from a learned potential's proposal. Each element's binding energies are tied to one measured line, so the functionals' agreement on their size shows little, and it's their changes between members that test them. The runs have a frozen core, and on our test molecules r²SCAN's 2p shifts of Al, Si, P and S were on average 6 to 7% larger than all-electron PySCF's, by up to 0.6 eV, and some metals' were off by as large a share or more. A small shift whose initial- and final-state parts nearly cancel can be off by a larger one. A member with unlike atoms of an element gives the sort that its note names. Unless the quantity names an element, that atom can be of another element from one member to the next, as the one that binds comes first. Outside metals each face has its own zero, its vacuum level, so a change of binding energy between faces includes that of their potentials, and spectra wouldn't show it as it stands. Members can differ in their site and coverage, and their own records have the known errors."], "members": [{"member": "SiMe3Cl", "note": "2p3/2 of surface Si bonded to 3 Si, and to Cl of the species; its sort is unchecked against measurements", "r²SCAN": 0.81, "HSE06": 0.91, "PBEsol": 0.74}, {"member": "SiMe2Cl2", "note": "2p3/2 of surface Si bonded to 3 Si, and to Cl of the species; its sort is unchecked against measurements", "r²SCAN": 0.78, "HSE06": 0.89, "PBEsol": 0.7}], "agreement": {"margin": 0.1, "all methods": {"on_each_member's_sign": {"agree": 2, "disagree": 0}, "on_each_pair's_order": {"agree": 0, "disagree": 0, "too_close_to_tell": 1}}, "HSE06 against r²SCAN": {"on_each_member's_sign": {"agree": 2, "disagree": 0}, "on_each_pair's_order": {"agree": 0, "disagree": 0, "too_close_to_tell": 1}, "mean_difference": 0.105, "mean_absolute_difference_as_percent_of_the_mean_size": 13.2, "mean_absolute_difference_in_changes_between_members_as_percent_of_their_mean_size": null}, "PBEsol against r²SCAN": {"on_each_member's_sign": {"agree": 2, "disagree": 0}, "on_each_pair's_order": {"agree": 0, "disagree": 0, "too_close_to_tell": 1}, "mean_difference": -0.075, "mean_absolute_difference_as_percent_of_the_mean_size": 9.4, "mean_absolute_difference_in_changes_between_members_as_percent_of_their_mean_size": null}}}]}